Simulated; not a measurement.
{"formula": "TiRh", "space_group": "P4/mmm", "property": "relaxed structure and ground state", "method": {"name": "LAK", "program": "VASP 6.6.1", "in_general": "The crystal is relaxed with density functional theory in VASP, a plane-wave PAW code, using LAK, a meta-GGA functional, with spin. DFT starts from a learned potential's guess (PET-MAD or PET-OMat) where that lies near the starting structure, and from the starting structure too where the guess goes far. A few collinear magnetic orders are tried wherever a moment survives, and the relaxation keeps the starting symmetry unless such an order lowers it. All this is at 0 K, for perfectly ordered crystals, without zero-point energy, spin–orbit coupling, a Hubbard U or long-range dispersion forces. VASP gives the energies, forces and stresses, and our own optimiser moves the atoms and the cell, with the stress corrected for the finite cutoff."}, "values": {"volume_Å3_per_atom": 15.31, "density_g_per_cm3": 8.18, "formation_energy_eV_per_atom": -0.758, "band_gap_eV": 0.0, "magnetic_order": "antiferromagnetic", "net_spin_moment_μB_per_formula_unit": 0.0, "largest_atomic_spin_moment_μB": 0.29}, "structure": {"cell": {"a": 2.988, "c": 3.429}, "sites": [["Ti", "1a", 0, 0, 0], ["Rh", "1d", 0.5, 0.5, 0.5]], "relaxed_in": "LAK", "starting_structure": "a calculated one from the Materials Project", "before_relaxation": {"space_group": "P4/mmm", "cell": {"a": 2.941, "c": 3.411}, "sites": [["Ti", "1a", 0, 0, 0], ["Rh", "1d", 0.5, 0.5, 0.5]]}}, "notes_on_the_results": {"notes": ["Relaxed TiRh: space group P4/mmm, 2 atoms in the primitive cell, 15.31 Å³ per atom, 8.18 g/cm³", "Neighbours: Ti has 8 Rh at 2.72 Å and 6 Ti (4 at 2.99 and 2 at 3.43 Å). Rh has 8 Ti at 2.72 Å and 4 Rh at 2.99 Å.", "Formation energy: −0.758 eV per atom, from ω-Ti (space group P6/mmm, ferrimagnetic in LAK, unlike the real metal; LAK puts this form 16 meV per atom lower than hcp Ti) and fcc Rh (space group Fm-3m).", "Magnetism: undecided, since the lowest states are too close to rank with confidence. The results here are for one of them, which is antiferromagnetic, with no net moment. Spins are parallel out to 2.99 Å, and opposed in all of the Ti–Ti pairs at 3.43 Å and in none at 4.23 Å. The spins form alternating (001) layers, 3.4 Å apart. The moments within atomic spheres, whose radii are about 0.4 of each atom's shortest bond and so grow with it, are Ti ±0.29 μB. DFT often gives a metal weak moments that the real one lacks, so these may not be real.", "This is the lowest state found from seven collinear starts. On the structure relaxed from parallel spins, rougher runs with fewer k-points give the states these energies in meV per Ti, by the share of Ti–Ti pairs that are opposed: this order (all at 3.40 Å), −2.2; parallel (0.1 μB on Ti), 0. With each relaxed and with the full k-points, this state lies 2.8 meV per Ti below the state without moments.", "Band gap (LAK): none, so it is a metal. The density of states at the Fermi level, averaged over about 0.1 eV, is 1.08 per eV per atom."]}, "run_times": {"this_calculation": ["VASP, LAK single point, 12 runs (light settings): from 27 s (2 atoms, 1,296 k-points) to 4.5 min (4 atoms, 686 k-points, spin-polarised) on 4 vCPUs, summing to 21 min.", "The learned potential PET-OMat, finite-difference Hessian to precondition DFT's relaxation, 5 runs: from 6 s (2 atoms) to 10 s (4 atoms) on 4 vCPUs, summing to 43 s.", "VASP, LAK relaxation, 7 runs (spin-polarised, 4 steps): from 3.5 min (2 atoms, 1,536 k-points) to 12 min (4 atoms, 1,800 k-points) on 16 vCPUs, summing to 41 min.", "VASP, LAK single point with band energies (4 atoms, 1,800 k-points, bands at 178 k-points, spin-polarised): 4.4 min on 16 vCPUs (Intel Xeon).", "Together these used 14 vCPU-hours."]}}